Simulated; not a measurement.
{"formula": "LaCoB5O10", "space_group": "P2_1/c", "property": "effective masses", "method": {"name": "r²SCAN+U without spin–orbit coupling or phonons, as the bare bands' conductivity masses, averaged over each edge's carriers at 300 K", "program": "The DFT code and BoltzTraP2 26.3.1"}, "notes": ["A carrier's mass is the harmonic mean over directions.", "The distance to the next band is the least at one k-point, among the states within 0.1 eV of the edge.", "A density-of-states mass is that of one band with both spins which would hold as many carriers.", "The moments are held in their order, which a real crystal may have lost at 300 K. Another order, even of nearly the same energy, can halve or double a heavy mass.", "Values are capped at 50 mₑ. A heavier mass is only rough, and the interpolation's noise can make it far too light.", "These masses can depend strongly on the U, and with the same U two codes differed by a quarter in one of our tests. Real carriers in such a crystal may hop as small polarons, which are left out.", "Coordinates of k are in the reciprocal axes of the conventional cell.", "The remaining notes are on the crystal's structure and ground state.", "In our tests on oxides, the gap in r²SCAN with a U missed measured ones by 0.5 eV on average, and was about as often too wide as too narrow.", "r²SCAN+U can choose the wrong magnetic order, or give one to a crystal that really has none."], "caution": "Some of these results are doubtful; see the notes after them.", "structure": {"cell": {"a": 8.801, "b": 7.631, "c": 12.674, "beta": 131.47}, "sites": [["La", "4e", 0.054, 0.1856, 0.2352], ["Co", "4e", 0.478, 0.5886, 0.8759], ["B", "4e", 0.0962, 0.6723, 0.6103], ["B", "4e", 0.1585, 0.5931, 0.0079], ["B", "4e", 0.2675, 0.0351, 0.0518], ["B", "4e", 0.3581, 0.583, 0.2677], ["B", "4e", 0.4896, 0.183, 0.9161], ["O", "4e", 0.032, 0.7195, 0.9924], ["O", "4e", 0.0836, 0.1085, 0.9145], ["O", "4e", 0.1202, 0.5387, 0.8913], ["O", "4e", 0.2193, 0.7222, 0.2418], ["O", "4e", 0.2268, 0.521, 0.6428], ["O", "4e", 0.3223, 0.535, 0.1392], ["O", "4e", 0.3171, 0.6251, 0.5098], ["O", "4e", 0.3278, 0.0786, 0.8149], ["O", "4e", 0.4383, 0.1538, 0.1274], ["O", "4e", 0.4404, 0.1552, 0.4336]], "relaxed_in": "r²SCAN+U (U = 2.3 eV on Co)", "starting_structure": "a measured one from the Crystallography Open Database"}, "values": {"electron_mass_mₑ": "over 50", "electron_masses_by_direction_mₑ": {"at 10° from the normal to the bc plane": "over 50", "along b": "over 50", "at 10° from c": "over 50"}, "electron_density_of_states_mass_mₑ": 24, "effective_density_of_conduction_states_at_300_K_per_cm3": 2.9e+21, "conduction_bottom_at": "zone-boundary point k = (0.5, 0, 0)", "distance_to_the_next_conduction_band_of_its_spin_eV": 0.0, "distance_to_the_conduction_bottom_of_the_other_spin_eV": 1.11, "hole_mass_mₑ": 26, "hole_masses_by_direction_mₑ": {"along b": 16, "at 10° from c": 31, "at 10° from the normal to the bc plane": "over 50"}, "hole_density_of_states_mass_mₑ": 12, "effective_density_of_valence_states_at_300_K_per_cm3": 1e+21, "valence_top_at": "Γ", "distance_to_the_next_valence_band_of_its_spin_eV": 0.0, "distance_to_the_valence_top_of_the_other_spin_eV": 0.18}, "ground_state": {"method": "r²SCAN+U", "program": "dft", "energy_above_hull_meV_per_atom": 0, "magnetic_order": "ferromagnetic", "kind_of_order_is_decided_in_this_method": false}, "notes_on_the_results": {"notes": ["The conduction band comes within 0.02 eV of its bottom at Γ too.", "Electrons, whose edge lies at the zone-boundary point k = (0.5, 0, 0): 370 mₑ at 10° from the normal to the bc plane, 460 along b and 590 at 10° from c, with a harmonic mean of 460. Their band comes within 0.02 eV of that edge at Γ, where the gap counts as direct. Their density-of-states mass, that of one band with both spins which would hold as many carriers as all their valleys do, is 24.0 mₑ. At the edge's own wavevector, the next band of its spin lies 0.03 eV higher. Among the states within 0.1 eV of the edge, that vertical distance falls to zero. The other spin's edge lies about 1.11 eV higher.", "Holes, whose edge lies at Γ: 15.7 mₑ along b, 31.0 at 10° from c and 55 at 10° from the normal to the bc plane, with a harmonic mean of 26.3. Their density-of-states mass, that of one band with both spins which would hold as many carriers as all their valleys do, is 12.0 mₑ. At the edge's own wavevector, the next band of its spin lies 0.07 eV lower. Among the states within 0.1 eV of the edge, that vertical distance falls to zero. The other spin's edge lies about 0.18 eV lower.", "The remaining notes are on the crystal's structure and ground state.", "The magnetic order is undecided, since the lowest states are too close to rank with confidence."], "on_the_method": {"known_error": "We have no test on magnets or on bands as narrow as its electrons' and holes', whose masses depend strongly on the functional and the U, and whose real carriers often hop as small polarons."}}, "run_times": {"this_property": ["r²SCAN+U single point with band energies, 7 runs (68 atoms, 75 k-points, spin-polarised): from 60 s (bands at 1 k-point) to 4.5 min (bands at 160 k-points) on 16 vCPUs (AMD EPYC), summing to 22 min.", "BoltzTraP2, band interpolation and Boltzmann transport (68 atoms, 20 bands, 134 irreducible k-points): 7 s on 4 vCPUs (AMD EPYC).", "Together these used 5.9 vCPU-hours."]}}